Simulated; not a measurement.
{"formula": "CaFe2Al10", "space_group": "Cmcm", "property": "Bader charges", "method": {"name": "r²SCAN, with Bader's analysis of the density", "program": "our DFT code", "known_error": "In our tests on over 100 crystals, our DFT code's and VASP's mean charges of an element differed by 0.01 e in the median, and by about 0.3 e at most, in perchlorates, where our DFT code's match a calculation with all the electrons."}, "notes": ["Sites are numbered by element in the order of the structure's list, and are given only where an element's atoms differ by 0.05 e or more.", "A Bader charge is not an oxidation state: in a salt it's usually smaller, and in an alloy it also counts how the atoms share the space.", "Our own script averages the atoms' charges, and gives any maximum of the density on a bond between two like atoms of a non-metal or metalloid to those atoms.", "Electrons between the atoms, as in an electride, count as an atom's unless the density has a maximum there.", "The remaining notes are on the crystal's structure and ground state.", "r²SCAN can give a metal moments that are too large, or that the real one lacks, and can choose the wrong order."], "caution": "The crystal's structure or ground state is in some doubt; see the notes after the results.", "values": {"mean_charges_e": {"Ca": 1.29, "Fe": -3.2, "Al": 0.51}, "charges_of_unlike_sites_e": {"Al1": 0.72, "Al2": 0.47, "Al3": 0.45, "Al4": 0.3, "Al5": 0.62}, "mean_basin_volumes_Å3": {"Ca": 13.0, "Fe": 25.9, "Al": 13.8}}, "structure": {"cell": {"a": 8.9, "b": 10.15, "c": 8.98}, "sites": [["Ca", "4c", 0, 0.1232, 0.25], ["Fe", "8d", 0.25, 0.25, 0], ["Al", "8e", 0.2295, 0, 0], ["Al", "8f", 0, 0.1615, 0.5973], ["Al", "8f", 0, 0.3766, 0.0502], ["Al", "8g", 0.1524, 0.6248, 0.25], ["Al", "8g", 0.2305, 0.3599, 0.25]], "relaxed_in": "r²SCAN", "starting_structure": "a calculated one from the Alexandria database"}, "ground_state": {"method": "r²SCAN", "program": "our DFT code", "energy_above_hull_meV_per_atom": 0, "magnetic_order": "ferromagnetic", "kind_of_order_is_decided_in_this_method": false}, "notes_on_the_results": {"notes": ["The remaining notes are on the crystal's structure and ground state.", "The magnetic order is undecided, since the lowest states are too close to rank with confidence."]}, "run_times": {"this_property": ["Our DFT code, r²SCAN single point with Bader charges (26 atoms, 256 k-points, spin-polarised): 2.5 min on 16 vCPUs (AMD EPYC)."]}}